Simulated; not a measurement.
{"title": "The binding of Zr–C pairs in Cu", "host": {"structure": "face-centred cubic", "space_group": "Fm-3m (225)", "sites_in_the_supercell": 108, "its_shortest_side_Å": 10.7}, "method": "Plane-wave PAW DFT in VASP 6.6.1, at 0 K and with no zero-point energy, in one periodic supercell of the ideal crystal. The learned potential PET-MAD proposed starts, and r²SCAN relaxed them. PBEsol and RPBE are single points on those structures, scaled to each one's own volume, and might themselves prefer others. All three share r²SCAN's corrections for a denser k-mesh and for elastic images. Relaxations were at a fixed lattice, at 420 eV on a 2×2×2 shifted mesh. The pairs' began shaken, and any symmetry that they nearly ended with was then made exact. The guests' values are from final single points at 500 eV, on a 4×4×4 shifted mesh, with Gaussian smearing of 0.2 eV extrapolated to none. The denser mesh is 6×6×6 shifted, with r²SCAN's density held, so VASP warns of its stress and forces, which aren't used. The potential relaxed 33 placings of the pair, and r²SCAN 3 of those: the nearest few, and the potential's lowest. So a lower form, or a bound one further apart, can have been missed. Sites are compared without the correction for images, with a replaced atom going to the bulk. No run with a guest had spin.", "definitions": "A binding energy is the total energy of the two lone guests' cells, less that of the pair's cell and the perfect one, so it's positive where they attract. It's corrected for each cell's elastic energy with its periodic images, by point dipoles in an anisotropic continuum, from r²SCAN's stresses and stiffness in all three methods. Each guest is on the site that r²SCAN found lowest for it alone, of those listed as tried, and may shift in a pair. Only the lowest place of each sort is given, and another, such as a second kind of void, can lie within 0.03 eV. The host lacks only the atoms that the guests replace. No further vacancy, antisite or third guest takes part, and nothing precipitates, though any of those may lie far lower. Spins are collinear, with no spin–orbit coupling. A relaxation volume is that by which the free crystal would swell, and a moment is that in the atom's own sphere. A guest's neighbours are the host's atoms up to 0.35 Å beyond its nearest. A lone guest's offset of under 0.1 Å from its site may only be left from a shaken start.", "lab_check": "Pairs of a substitutional and an interstitial guest missed our mark against measurements. For O with Ti, V and Ta in Nb, r²SCAN binds too weakly by 0.19, 0.14 and 0.24 eV (27, 25 and 80%), so its mean error is 37% of their mean binding, where the mark was 30%. The signs and the order are right. Those measurements (Lauf and Altstetter, Acta Metall. 27, 1979) rest on a model of trapping in alloys of a few per cent. No other host, and no interstitial but O, was checked.", "known_errors": "The cell's size is probably the largest error. Going from 108 to 256 atoms moved r²SCAN's binding energy of the closest pair by 0.004 eV (2%) for Al–Al in Cu and 0.005 (10%) for Cu–Cu in Al, but by 0.08 (48%) for Ti–O in Al, whose greatest fell by 0.06 (60%). So one of under about 0.1 eV may be the cell's, even where the methods agree. Relaxing at the coarser settings can leave 0.02 eV, which is 20% of a weak binding of 0.1 eV. In five cases, denser meshes moved r²SCAN's by up to 0.024 eV (at most 14% of a case's largest), and the other two methods', with the shared correction, by up to 0.04 (at most 42%). In two, a higher cutoff with harder datasets moved them by up to 0.008 eV (5%). Those tests moved a lone guest's relaxation volume by up to 1.3 Å³ (20%). A harder search with the same potential, from another seed, found no lower pair in 6 of 6 cases. All these tests were in Al or Cu, but for one of the self-consistent mesh in Mo. Halving the smearing moves a binding energy by 0.005 eV on average (5% of a weak one), and by up to 0.025. No second code has repeated these values.", "host's_volume_per_atom_Å³": {"r²SCAN": 11.39, "PBEsol": 11.31, "RPBE": 12.41}, "lone_guests_in_r²SCAN": {"Zr": {"site": "in place of Cu", "neighbours_Å": "12 Cu at 2.63", "off_its_site_Å": 0.0, "Bader_charge": 1.51, "relaxation_volume_Å³": 11.6, "principal_elastic_dipoles_eV": [11.8, 11.8, 11.8]}, "C": {"site": "between the sites", "other_sites_tried_eV_above_it": {"off-centre in a vacancy of Cu": 0.98}, "neighbours_Å": "6 Cu at 1.91", "Bader_charge": -0.93, "relaxation_volume_Å³": 9.6, "principal_elastic_dipoles_eV": [9.8, 9.8, 9.8]}}, "pairs": [{"distance_Å": 2.1, "binding_energy_eV": {"r²SCAN": 0.506, "PBEsol": 0.449, "RPBE": 0.589}, "of_which_the_corrections_eV": {"for_images": 0.06, "to_the_densest_mesh": -0.043}, "r²SCAN": {"shared_neighbours": 4, "host's_largest_move_Å": 0.23, "Zr": {"neighbours_Å": "4 Cu at 2.59, 4 Cu at 2.66, 4 Cu at 2.80", "off_its_site_Å": 0.17, "Bader_charge": 1.58}, "C": {"neighbours_Å": "1 Cu at 1.87, 4 Cu at 1.94", "Bader_charge": -1.13}}}, {"distance_Å": 2.42, "binding_energy_eV": {"r²SCAN": 0.469, "PBEsol": 0.444, "RPBE": 0.407}, "of_which_the_corrections_eV": {"for_images": 0.053, "to_the_densest_mesh": -0.03}, "r²SCAN": {"shared_neighbours": 3, "host's_largest_move_Å": 0.39, "Zr": {"neighbours_Å": "3 Cu at 2.63, 6 Cu at 2.67, 3 Cu at 2.75", "off_its_site_Å": 0.24, "Bader_charge": 1.61}, "C": {"neighbours_Å": "3 Cu at 1.92, 3 Cu at 2.07", "Bader_charge": -1.06}}}, {"distance_Å": 4.1, "binding_energy_eV": {"r²SCAN": -0.011, "PBEsol": -0.015, "RPBE": 0.011}, "of_which_the_corrections_eV": {"for_images": 0.046, "to_the_densest_mesh": -0.017}, "r²SCAN": {"shared_neighbours": 1, "host's_largest_move_Å": 0.17, "Zr": {"neighbours_Å": "2 Cu at 2.61, 5 Cu at 2.63, 1 Cu at 2.64, 4 Cu at 2.65", "off_its_site_Å": 0.03, "Bader_charge": 1.5}, "C": {"neighbours_Å": "1 Cu at 1.88, 1 Cu at 1.90, 4 Cu at 1.91", "Bader_charge": -0.94}}}], "greatest_binding_energy_of_these_eV": {"r²SCAN": 0.506, "PBEsol": 0.449, "RPBE": 0.589}, "the_methods'_agreement": {"the_closest_form": "attracts in r²SCAN, PBEsol and RPBE", "each_method's_lowest_form": "attracts in r²SCAN, PBEsol and RPBE", "methods_that_prefer_another_form_than_r²SCAN's_by_over_0.02_eV": "none"}, "pairing_constant": {"about": "The number of pairs over the product of the lone guests' numbers, all three counted per host atom, in a dilute solution at equilibrium. It's summed over the listed forms that bind, each by its number of orientations, and has no vibrational or magnetic entropy, so it's good only to an order of magnitude at best. It's less sure where a lone guest rattles on its site, as F does in Cu, whose 24 orientations could as well count as one. The guests may not move fast enough to reach it.", "log10_at_100_°C": {"r²SCAN": 7.8, "PBEsol": 7.2, "RPBE": 8.7}, "log10_at_400_°C": {"r²SCAN": 4.8, "PBEsol": 4.5, "RPBE": 5.2}}, "atoms_near_r²SCAN's_lowest_pair_Å": "Zr 0.00 0.00 0.00; C 0.00 0.00 2.10; Cu 0.00 0.00 3.97; Cu 1.94 0.00 2.01; Cu -1.94 0.00 2.01; Cu 0.00 1.94 2.01; Cu 0.00 -1.94 2.01; Cu 1.93 0.00 -1.73; Cu -1.93 0.00 -1.73; Cu 0.00 1.93 -1.73; Cu 0.00 -1.93 -1.73; Cu 1.88 1.88 0.13; Cu -1.88 1.88 0.13; Cu 1.88 -1.88 0.13; Cu -1.88 -1.88 0.13; Cu 1.81 1.81 3.79; Cu -1.81 1.81 3.79; Cu 1.81 -1.81 3.79; Cu -1.81 -1.81 3.79; Cu 0.00 0.00 -3.36", "run_times": ["a reference's energy against its size, by r²SCAN in VASP (1 atoms): 138 s on 32 vCPUs (AMD EPYC).", "a reference's energy against its size, by PBEsol in VASP (1 atoms): 50 s on 32 vCPUs (AMD EPYC).", "a reference's energy against its size, by RPBE in VASP (1 atoms): 55 s on 32 vCPUs (AMD EPYC).", "a relaxation by r²SCAN at the quick settings, in VASP, 9 runs (108 to 109 atoms): 539 to 2,564 s each on 32 vCPUs (AMD EPYC, Intel Xeon).", "the strained host, for its stiffness, by r²SCAN in VASP, 6 runs (1 atoms): 391 to 592 s each on 32 vCPUs (AMD EPYC).", "tests of the perfect cell for a distortion and a moment, by r²SCAN in VASP (108 atoms): 4,659 s on 32 vCPUs (AMD EPYC).", "a single point by r²SCAN at the final settings, and on a denser mesh with its density held, in VASP, 7 runs (108 to 109 atoms): 1,173 to 12,911 s each on 32 vCPUs (AMD EPYC, Intel Xeon).", "a search with the learned potential PET-MAD, 6 runs: 36 to 161 s each on 8 vCPUs (AMD EPYC, Intel Xeon).", "a single point by PBEsol at the final settings, in VASP, 6 runs (108 to 109 atoms): 366 to 1,599 s each on 32 vCPUs (AMD EPYC, Intel Xeon).", "a single point by RPBE at the final settings, in VASP, 6 runs (108 to 109 atoms): 449 to 1,962 s each on 32 vCPUs (AMD EPYC, Intel Xeon)."]}